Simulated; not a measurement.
{"formula": "Mg3Zn2", "space_group": "Immm", "property": "Bader charges", "method": {"name": "r²SCAN, with Bader's analysis of the density", "program": "our DFT code", "known_error": "In our tests on over 100 crystals, our DFT code's and VASP's mean charges of an element differed by 0.01 e in the median, and by about 0.3 e at most, in perchlorates, where our DFT code's match a calculation with all the electrons."}, "notes": ["A Bader charge is not an oxidation state: in a salt it's usually smaller, and in an alloy it also counts how the atoms share the space.", "Our own script averages the atoms' charges, and gives any maximum of the density on a bond between two like atoms of a non-metal or metalloid to those atoms.", "Electrons between the atoms, as in an electride, count as an atom's unless the density has a maximum there."], "caution": "The crystal's structure or ground state is in some doubt; see the notes after the results.", "values": {"mean_charges_e": {"Mg": 1.44, "Zn": -2.16}, "mean_basin_volumes_Å3": {"Mg": 7.9, "Zn": 35.8}}, "structure": {"cell": {"a": 4.451, "b": 5.516, "c": 7.767}, "sites": [["Mg", "2a", 0, 0, 0], ["Mg", "4j", 0.5, 0, 0.3061], ["Zn", "4h", 0, 0.2236, 0.5]], "relaxed_in": "r²SCAN", "starting_structure": "a calculated one from the Alexandria database"}, "ground_state": {"method": "r²SCAN", "program": "our DFT code", "energy_above_hull_meV_per_atom": 39, "magnetic_order": "none"}, "notes_on_the_results": {"notes": ["The remaining notes are on the crystal's structure and ground state.", "Another structure of this formula, one built by analogy with a form of Ca₃Cd₂, in space group P4_2/mnm, lies 35 meV per atom below the crystal."]}, "run_times": {"this_property": ["Our DFT code, r²SCAN single point with Bader charges (5 atoms, 1,152 k-points): 16 s on 4 vCPUs (AMD EPYC)."]}}